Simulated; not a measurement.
{"formula": "AgSeS2O8", "space_group": "C2/m", "property": "band gap and magnetic moments under pressure", "method": {"name": "r²SCAN+rVV10, from cells of slightly less and more volume with the shape and atoms relaxed, at 0 K", "program": "dft", "known_error": "In our tests of r²SCAN on nine mostly stiff crystals without moments, the gap's dE/d ln V was on average 1.0 eV from the measured one and its dE/dP 7 meV per GPa, though a soft crystal's error per GPa can be many times that, and those tests say nothing of a magnet's slopes."}, "notes": ["The remaining notes are on the crystal's structure and ground state.", "Where the moments lie on non-metals, the gap in r²SCAN+rVV10 can be far narrower than a hybrid functional's.", "r²SCAN+rVV10 can choose the wrong magnetic order, or give one to a crystal that really has none."], "caution": "The crystal's structure or ground state is in some doubt; see the notes after the results.", "values": {"gap_slope_with_pressure_meV_per_GPa": null, "gap_slope_with_log_volume_eV": null, "least_direct_gap_slope_with_log_volume_eV": null, "log_moment_slope_with_log_volume": null, "hydrostatic_bulk_modulus_GPa": null}, "structure": {"cell": {"a": 8.766, "b": 5.104, "c": 7.324, "beta": 100.25}, "sites": [["Ag", "2a", 0, 0, 0], ["Se", "2c", 0, 0, 0.5], ["S", "4i", 0.3748, 0, 0.263], ["O", "4i", 0.2907, 0, 0.0751], ["O", "4i", 0.2886, 0, 0.4125], ["O", "8j", 0.0148, 0.2608, 0.7162]], "relaxed_in": "r²SCAN+rVV10", "starting_structure": "a calculated one from the Alexandria database"}, "ground_state": {"method": "r²SCAN+rVV10", "program": "dft", "energy_above_hull_meV_per_atom": 111, "band_gap_eV": 0.6, "magnetic_order": "antiferromagnetic"}, "notes_on_the_results": {"notes": ["Under pressure the structure rearranges, with atoms moving by up to 0.12 Å, so the numbers that follow may be far off, and don't count as results. With 2% less and more volume (steps of 0.02 in ln V), and the shape and atoms relaxed, in the same magnetic order, the pressure changes by +0.67 and −0.43 GPa, which is a bulk modulus of 27.4 GPa. Each 1% of volume changes a by 0.60%, b by 0.07% and c by 0.44%, and the angles too. The r²SCAN+rVV10 gap changes by +20 meV when squeezed and by −19 meV when stretched, so dE/d ln V is −0.96 eV and dE/dP is 35.0 meV per GPa. The least direct gap changes by −49 meV when squeezed and by −18 meV when stretched. Those make no single slope. The squeezed side alone gives a dE/d ln V of 2.45 eV and the stretched side −0.92, and neither counts as a result. The integral of the spin density's size, which is 0.09 μB per atom, changes by −0.26% when squeezed and by +0.25% when stretched, so d ln m/d ln V is 0.13.", "The remaining notes are on the crystal's structure and ground state.", "The crystal's relaxation moved far from the starting structure.", "The crystal's strongest bonds, judged by their lengths, formed layers before its relaxation, and now form a three-dimensional network."]}, "run_times": {"this_property": ["r²SCAN+rVV10 relaxation in a fixed cell, 11 runs (24 atoms, 120 k-points, spin-polarised): from 39 s (5 steps) to 85 s (8 steps) on 16 vCPUs (AMD EPYC), summing to 10 min.", "r²SCAN+rVV10 single point with band energies, 3 runs (24 atoms, 120 k-points, spin-polarised): from 22 s (bands at 37 k-points) to 28 s (bands at 38 k-points) on 16 vCPUs (AMD EPYC), summing to 74 s.", "Together these used 3.0 vCPU-hours."]}}